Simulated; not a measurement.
{"formula": "Li3Tl3CaI8", "space_group": "R-3m", "property": "electric field gradients and quadrupole couplings", "method": {"name": "r²SCAN+rVV10", "program": "dft", "known_error": "In our tests on 74 crystals, 83 quadrupole couplings of various elements lay typically 10% from the measured ones, and within 25% four times in five, though small ones can be far off."}, "notes": ["The gradients are for atoms at rest. Vzz is the tensor's principal value of largest size. A coupling is the size of eQVzz/h, for the isotope's tabulated quadrupole moment Q (Stone, IAEA, INDC(NDS)-0833, 2021). A site's number counts its element's sites in the structure's order.", "Spin–orbit coupling is left out, which can move the gradients at and beside Tl and I. In our tests it moved some heavy elements' by next to nothing, and Bi's in Bi₂Se₃ by over half.", "We haven't compared a gradient at Tl with measurement, so the known error doesn't cover it.", "The remaining notes are on the crystal's structure and ground state.", "Without spin–orbit coupling, the gap in r²SCAN+rVV10 of a halide of Tl or Pb is typically about 10% too narrow.", "With spin–orbit coupling a gap in r²SCAN+rVV10 is usually too narrow, so it needn't be nearer the real one than the gap without."], "structure": {"cell": {"a": 8.807, "c": 23.994}, "sites": [["Li", "9d", 0.5, 0, 0.5], ["Tl", "9e", 0.5, 0, 0], ["Ca", "3b", 0, 0, 0.5], ["I", "6c", 0, 0, 0.2349], ["I", "18h", 0.1613, 0.8387, 0.0955]], "relaxed_in": "r²SCAN+rVV10", "starting_structure": "a calculated one from the Alexandria database"}, "values": {"sites": {"Li": {"Vzz_1e21_V_per_m2": -0.007, "asymmetry": 0.66, "isotope": "7Li", "quadrupole_coupling_size_MHz": 0.007, "highest_NQR_line_MHz": 0.0037}, "Tl": {"Vzz_1e21_V_per_m2": -5.36, "asymmetry": 0.22}, "Ca": {"Vzz_1e21_V_per_m2": 0.39, "asymmetry": 0.0, "isotope": "43Ca", "quadrupole_coupling_size_MHz": 0.386, "highest_NQR_line_MHz": 0.083}, "I1": {"Vzz_1e21_V_per_m2": 5.14, "asymmetry": 0.0, "Vzz_axis": "along c", "isotope": "127I", "quadrupole_coupling_size_MHz": 85.5, "highest_NQR_line_MHz": 25.7}, "I2": {"Vzz_1e21_V_per_m2": 4.79, "asymmetry": 0.78, "Vzz_axis": "at 47° to its shortest bond (to Li)", "isotope": "127I", "quadrupole_coupling_size_MHz": 79.7, "highest_NQR_line_MHz": 21.8}}}, "ground_state": {"method": "r²SCAN+rVV10", "program": "dft", "energy_above_hull_meV_per_atom": 29, "magnetic_order": "none"}, "notes_on_the_results": {"notes": ["By Löwdin's projections, I1's p orbital along the axis of Vzz holds 1.78 electrons, and the two across it 1.84 each on average; I2's p orbital along the axis of Vzz holds 1.78 electrons, and the two across it 1.83 each on average. These counts move charge from anions to cations, so they compare only between sites with like neighbours, and to about 0.03 electron. In our tests an imbalance of under 0.2 electron followed the gradient poorly."]}, "run_times": {"this_property": ["r²SCAN+rVV10 single point with electric field gradients (15 atoms, 108 k-points): 13 s on 16 vCPUs (Intel Xeon).", "r²SCAN+rVV10 single point (15 atoms, 108 k-points): 11 s on 16 vCPUs (Intel Xeon).", "Together these used 6.4 vCPU-minutes."]}}